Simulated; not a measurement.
{"formula": "GeTe2O6", "space_group": "C2/c", "property": "relaxed structure and formation energy", "method": {"name": "r²SCAN", "program": "our DFT code", "known_error": "On oxides and halides in our tests, it missed measured formation enthalpies by 0.07 eV per atom and volumes by 1% on average. Its competing phases and elements may have used any of our builds. Put on one zero, their energies agreed within 0.13 meV per atom in nine of ten, but about one magnetic run in fifty ended in another state."}, "notes": ["A learned potential took the relaxation's first steps, and DFT finished it. No distortion of lower symmetry was looked for, except any that an order of spins or orbitals brings, so the crystal may be unstable against one.", "The values with spin–orbit coupling rest on a further run, with no atom moved. All the others leave it out. In our tests on six compounds, our DFT code and VASP differed by 0.01 eV per atom on average in the coupling's effect on the formation energy.", "The hull is built from a list of measured and predicted phases of these elements, in the same method. Most of those were relaxed by a learned potential and then loosely by DFT, which in a few left the potential's cell as it was.", "A label such as O1 counts that element's sites, in the structure's order.", "The formation energy is relative to diamond Ge, trigonal Te and O₂ molecules.", "The gap in r²SCAN is typically 20 to 30% too narrow, by our tests."], "caution": "Some of these results are doubtful; see the notes after them.", "values": {"formation_energy_eV_per_atom": -1.218, "energy_above_hull_meV_per_atom": 106, "cohesive_energy_eV_per_atom": 4.05, "band_gap_eV": 3.87, "gap_is_direct": false, "least_direct_gap_eV": 4.01, "density_g_per_cm3": 3.7, "volume_Å3_per_atom": 21.15, "magnetic_order": "none", "formation_energy_with_spin_orbit_eV_per_atom": -1.205, "band_gap_with_spin_orbit_eV": 3.79, "least_direct_gap_with_spin_orbit_eV": 3.96, "dimensions_of_bonding": 3, "is_polar": false, "nearest_neighbours_Å": {"Ge–O": 1.74, "Te–O": 1.88}, "neighbours": {"Ge": "4 O (2 at 1.74 and 2 at 1.76 Å) [GeO₄ tetrahedron, angles 105 to 119°]", "Te": "4 O at 1.88 to 2.18 Å", "O1": "2 Te at 1.88 and 2.18 Å (103° apart)", "O2": "1 Ge at 1.76 Å and 1 Te at 1.91 Å (Ge–O–Te 135°)", "O3": "1 Ge at 1.74 Å and 1 Te at 2.00 Å (Ge–O–Te 126°)"}, "lowest_mixture_of_other_formulas": [{"formula": "TeO2", "space_group": "P4_32_12", "share_of_atoms": 0.667, "formation_energy_eV_per_atom": -1.056, "structure_is_from": "the Materials Project"}, {"formula": "GeO2", "space_group": "P4_2/mnm", "share_of_atoms": 0.333, "formation_energy_eV_per_atom": -1.818, "structure_is_from": "the Materials Project"}], "energy_above_that_mixture_meV_per_atom": 93}, "measured": ["Measured on GeTe2O6 (P21/c): volume 14.81 Å³/atom (293 K, diffraction)."], "structure": {"cell": {"a": 10.451, "b": 9.842, "c": 9.033, "beta": 124.97}, "sites": [["Ge", "4e", 0, 0.1969, 0.25], ["Te", "8f", 0.1618, 0.4714, 0.5273], ["O", "8f", 0.0858, 0.4884, 0.6714], ["O", "8f", 0.0966, 0.2872, 0.4555], ["O", "8f", 0.1415, 0.1005, 0.2534]], "relaxed_in": "r²SCAN", "before_relaxation": {"source": "a calculated one from the Alexandria database", "space_group": "C2/c", "cell": {"a": 10.604, "b": 10.035, "c": 9.073, "beta": 124.88}, "sites": [["Ge", "4e", 0, 0.1939, 0.25], ["Te", "8f", 0.1591, 0.4681, 0.5238], ["O", "8f", 0.0875, 0.4883, 0.6734], ["O", "8f", 0.0938, 0.2842, 0.4569], ["O", "8f", 0.1415, 0.0979, 0.2548]]}}, "notes_on_the_results": {"notes": ["Through its 4 O, Ge shares corners with 4 Te. Through its 4 O, Te shares an edge with 1 Te, and corners with 2 Ge.", "The crystal lies 106 meV per atom above another structure of this formula, a measured one (COD 2017124) in space group P2_1/c. That structure has a formation energy of −1.324 eV per atom and 15.3 Å³ per atom, and is listed with 18 atoms in its primitive cell. On its own mesh of k-points, that structure's gap is 4.5 eV in r²SCAN.", "No moments survive from a start with parallel spins.", "The band gap is indirect, from the zone-boundary point k = (0, 1, 0) to a point near k = (0.57, 0, −0.2). The least direct gap lies at a point near k = (0.67, 0.1, −0.11). Here k is in the reciprocal axes of the conventional cell."]}, "run_times": {"relaxation_and_ground_state": ["The learned potential PET-MAD, first guess at the structure, which DFT may not use (18 atoms): 13 s on 4 vCPUs (AMD EPYC).", "Our DFT code, r²SCAN single point, 2 runs (18 atoms): 8 s (16 k-points) and 23 s (32 k-points, spin-polarised) on 4 vCPUs (AMD EPYC).", "Our DFT code, r²SCAN single point (18 atoms, 96 k-points): 11 s on 16 vCPUs (AMD EPYC).", "Our DFT code, r²SCAN relaxation (18 atoms, 32 k-points, 10 steps): 14 s on 16 vCPUs (AMD EPYC).", "Our DFT code, r²SCAN single point with band energies, 2 runs (18 atoms, 32 k-points): 11 s (bands at 81 k-points) and 12 s (bands at 52 k-points) on 16 vCPUs (AMD EPYC).", "Our DFT code, r²SCAN single point with band energies (18 atoms, 32 k-points, bands at 17 k-points): 16 s on 4 vCPUs (AMD EPYC).", "Our DFT code, r²SCAN+SOC single point with band energies (18 atoms, 16 k-points, bands at 14 k-points): 13 s on 16 vCPUs (AMD EPYC).", "Together these used 20 vCPU-minutes."]}}